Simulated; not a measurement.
{"formula": "Ga7Al3", "space_group": "C2/m", "property": "optical response and colour of a metal", "method": {"name": "r²SCAN", "program": "dft", "known_error": "In our tests on 21 metals, its reflectance near 633 nm missed the measured one by 4 percentage points in the median, but by 19 to 28 in copper, TiN and AuAl₂, and in an earlier test by 38 in VN."}, "notes": ["The spectrum is that of independent particles, without local fields or spin–orbit coupling. The free electrons' damping isn't calculated, but taken as 0.1 eV. The transitions between bands are smeared by 0.1 eV, and their lifetimes, which would smooth peaks and dips, are left out.", "A reflectance is a flat surface's at normal incidence, and the colour is that of its mirror reflection in daylight. They and ε are means over polarisations. The film is free-standing and has that mean ε, and the sunlight is AM1.5G. The sphere is far smaller than the wavelength, and a value for a range is a mean over photon energy.", "The lowest plasmon is taken as the first energy at which ε₁ rises through zero with an ε₂ under 2, or under 5 if that zero is sharp. The strongest peak of energy loss can lie far higher. Over 8 eV ε₁ often grazes zero, so the plasmon can be many eV wide, and another zero could have counted. Its energy hasn't been tested against measurement."], "values": {"unscreened_plasma_energy_of_free_electrons_eV": 11.4, "least_unscreened_plasma_energy_over_polarisations_eV": 10.68, "polarisation_of_plasmon_and_onset": "in the direction in which the crystal conducts best", "lowest_plasmon_eV": 14.23, "interband_onset_eV": null, "reflectance_percent": {"450 nm": 94, "550 nm": 94, "633 nm": 93, "650 nm": 93}, "permittivity_at_633_nm": {"ε1": -62, "ε2": 18}, "interband_ε2": {"0.5 eV": 226, "0.75 eV": 125, "1 eV": 69, "1.25 eV": 39, "1.5 eV": 28, "2 eV": 15, "3 eV": 4.2, "5 eV": 0.78}, "plasmonic_quality_−ε1/ε2_at_633_nm": 3.4, "colour_CIELAB": {"L*": 98, "a*": 0, "b*": 0, "C*": 0}, "sunlight_absorbed_by_an_opaque_piece_percent": 6, "daylight_through_a_10_nm_film_percent": 8, "width_of_hyperbolic_range_eV": 0.0, "absorption_of_a_small_sphere_in_water_um2_per_um3": {"400 to 700 nm": 1.6, "700 to 1350 nm": 0.5}, "mean_interband_ε2_from_800_to_2500_nm": 84}, "structure": {"cell": {"a": 14.982, "b": 4.082, "c": 5.836, "beta": 107.14}, "sites": [["Ga", "2a", 0, 0, 0], ["Ga", "4i", 0.2011, 0, 0.5992], ["Ga", "4i", 0.3969, 0, 0.2001], ["Ga", "4i", 0.4026, 0, 0.7001], ["Al", "2c", 0, 0, 0.5], ["Al", "4i", 0.1996, 0, 0.0973]], "relaxed_in": "r²SCAN", "starting_structure": "a calculated one from the Alexandria database"}, "ground_state": {"method": "r²SCAN", "program": "dft", "energy_above_hull_meV_per_atom": 124, "magnetic_order": "none"}, "notes_on_the_results": {"notes": ["The free electrons' plasma energy is 11.40 eV (12.1 at 34° from a, 11.3 along b and 10.7 at 51° from c). The plasmon is given for light polarised in the direction in which the crystal conducts best. With the transitions between bands, the lowest plasmon lies at 14.23 eV, where that polarisation's ε₁ rises through zero and ε₂, with the free electrons' part, is 0.03.", "For light polarised in the direction in which the crystal conducts best, the ε₂ of the transitions between bands is already over 1 at 0.3 eV, the lowest energy that is looked at, so no onset is given. But it falls under 1 higher up. Counting only energies below 5 eV, it stays there longest from 3.72 eV, and that stretch lasts up to 19 eV, as far as is looked. A clear window, in which it stays under 1 just above the plasmon, is looked for only where the plasmon lies under 5 eV.", "At 633 nm, depending on the polarisation, the reflectance runs from 89 to 97%, a contrast of 8 points.", "The absorption of a small sphere of it in water has no strong, clear peak between 0.5 and 5 eV, but rises to 14 μm² per μm³ by 5 eV. The sphere's plasmon needs ε₁ near −3.5 and a small ε₂."]}, "run_times": {"this_property": ["r²SCAN single point with independent-particle optics (10 atoms, 405 k-points, 104 bands, k·p interpolation between the k-points): 77 s on 16 vCPUs (AMD EPYC)."]}}